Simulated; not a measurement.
{"formula": "RaCeAs2", "space_group": "R-3m", "property": "spin–orbit splittings at the band edges", "method": {"name": "r²SCAN with spin–orbit coupling", "program": "dft", "known_error": "In our tests on 11 semiconductors with no atom heavier than tellurium, r²SCAN's split-off energies were typically 5% under the measured ones (in Carrier and Wei, arXiv:cond-mat/0403409), while its gaps are usually too narrow, and its spin splittings have had only one test against measurement (Sakano et al., arXiv:1205.3005)."}, "notes": ["The bands, and so the gap, were made self-consistent with spin–orbit coupling, with no atom moved.", "The crystal has an inversion, which with time reversal keeps every level twofold, so no band's spins are split.", "Coordinates of k are in the reciprocal axes of the conventional cell.", "The remaining notes are on the crystal's structure and ground state.", "Nearly all the compounds of Ra from which the hull is built are copies of like elements' compounds, so a missing competing phase is likelier than usual.", "r²SCAN leaves the 4f electron of trivalent Ce at the Fermi level, which can make an insulator a metal. A partly filled 4f shell has several states in r²SCAN, and a calculation can end in one that is up to 0.1 eV per atom above the lowest."], "caution": "The crystal's structure or ground state is in some doubt; see the notes after the results.", "structure": {"cell": {"a": 4.419, "c": 22.723}, "sites": [["Ra", "3a", 0, 0, 0], ["Ce", "3b", 0, 0, 0.5], ["As", "6c", 0, 0, 0.2329]], "relaxed_in": "r²SCAN+rVV10", "starting_structure": "a guess, made by putting other elements into another crystal's structure, with its cell estimated from like compounds, by learned potentials and a fit to DFT's volumes"}, "values": {"r²SCAN_gap_without_the_coupling_eV": 0.73, "r²SCAN_gap_with_the_coupling_eV": 0.65, "valence_top_at": "Γ", "conduction_bottom_at": "zone-boundary point k = (0, 0, 1.5)", "valence_split_off_energy_eV": 0.14, "valence_spin_splitting_meV": 0, "valence_spin_splitting_coefficient_α_eV_Å": 0, "conduction_spin_splitting_meV": 0, "conduction_spin_splitting_coefficient_α_eV_Å": 0}, "ground_state": {"method": "r²SCAN+rVV10", "program": "dft", "energy_above_hull_meV_per_atom": 49, "magnetic_order": "none"}, "notes_on_the_results": {"notes": ["Without the coupling, the valence edge at Γ has three levels within 77 meV. With it, the second pair of levels there lies 17 meV lower than the first, and the third 163 meV lower. That fits one threefold level which the crystal field has split, with a split-off energy of 137 meV, though the levels' orbitals weren't examined.", "Without the coupling, the conduction edge isn't a threefold level that lies clear of the other bands, so it gets no split-off energy.", "The remaining notes are on the crystal's structure and ground state.", "At its size, the gap in r²SCAN+rVV10 is typically 20 to 40% too narrow, by our tests, and can be under half the real one.", "Its Ce comes out tetravalent, with no moment, which is doubtful in a compound without N, O, F or Cl: in our tests Ce was trivalent in all 30 such compounds that had a gap and a measured structure, though most of their formulas ask for that. So the real crystal, if it exists, may have moments on Ce, and then a narrower gap or none, whatever the method's usual error."]}, "run_times": {"this_property": ["r²SCAN single point, 2 runs (4 atoms): 12 s (75 k-points) and 24 s (338 k-points) on 4 vCPUs (Intel Xeon).", "r²SCAN single point with band energies, 3 runs (4 atoms, 196 k-points): from 20 s (bands at 18 k-points) to 26 s (bands at 98 k-points) on 4 vCPUs (Intel Xeon), summing to 69 s.", "r²SCAN+SOC single point with band energies (4 atoms, 108 k-points, with a search for the band edges over many further k-points): 64 s on 16 vCPUs (Intel Xeon).", "Together these used 24 vCPU-minutes."]}}